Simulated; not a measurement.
{"formula": "NaAg2TcF8", "space_group": "P2/m", "property": "relaxed structure and formation energy", "method": {"name": "r²SCAN+rVV10", "program": "dft", "known_error": "On layered crystals in our tests, it missed measured formation enthalpies by 0.08 eV per atom and volumes by 1.9% on average; but in 131 F-rich crystals, r²SCAN+rVV10, mostly without a U, made every volume smaller than the measured one, by 6% on average. Its competing phases and elements may have used any of our builds. Put on one zero, their energies agreed within 0.13 meV per atom in nine of ten, but about one magnetic run in fifty ended in another state."}, "notes": ["DFT took every step of the relaxation. No distortion of lower symmetry was looked for, except any that an order of spins or orbitals brings, so the crystal may be unstable against one.", "The hull is built from a list of measured and predicted phases of these elements, in the same method. Most of those were relaxed by a learned potential and then loosely by DFT, which in a few left the potential's cell as it was.", "In our tests the cohesive energies of 22 transition metals missed by 0.4 eV per atom on average, and a compound carries its elements' errors in proportion.", "The density takes Tc's mass number as 98.", "A label such as F1 counts that element's sites, in the structure's order.", "The formation energy is relative to bcc Na, fcc Ag, hcp Tc and F₂ molecules.", "Our list of phases has no other structure of this formula, so none was compared.", "Technetium has no stable isotope, so this crystal is radioactive.", "Its gap is called direct or indirect in the zone of the magnetic cell, which is twice as large as the crystal's primitive cell and folds its bands.", "Without a U, the gap in r²SCAN+rVV10 of a compound with moments on an open d shell can be several times too narrow.", "r²SCAN+rVV10 can choose the wrong magnetic order, or give one to a crystal that really has none."], "caution": "Some of these results are doubtful; see the notes after them.", "values": {"formation_energy_eV_per_atom": -2.069, "energy_above_hull_meV_per_atom": 46, "cohesive_energy_eV_per_atom": 3.84, "band_gap_eV": 0.17, "gap_is_direct": false, "least_direct_gap_eV": 0.23, "density_g_per_cm3": 4.76, "volume_Å3_per_atom": 14.21, "magnetic_order": "antiferromagnetic", "kind_of_order_is_decided_in_this_method": true, "net_moment_μB_per_formula_unit": 0.0, "dimensions_of_bonding": 3, "is_polar": false, "nearest_neighbours_Å": {"Tc–F": 1.93, "Ag–F": 2.17, "Na–F": 2.17}, "neighbours": {"Na": "6 F (2 at 2.17 and 4 at 2.44 Å, the nearest two 180° apart)", "Ag": "6 F (2 at 2.17, 2 at 2.33 and 2 at 2.50 Å)", "Tc": "6 F (4 at 1.93 and 2 at 1.96 Å) [TcF₆ octahedron, angles 85 to 95°]", "F1": "2 Ag at 2.17 Å and 1 Na at 2.17 Å", "F2": "1 Tc at 1.96 Å and 2 Ag at 2.33 Å", "F3": "1 Tc at 1.93 Å, 1 Na at 2.44 Å and 1 Ag at 2.50 Å"}, "shortest_distances_of_other_pairs_Å": {"Ag–Ag": 3.46, "Na–Tc": 3.49, "Na–Ag": 3.73, "Ag–Tc": 3.75}, "lowest_mixture_of_other_formulas": [{"formula": "Na2TcF6", "space_group": "P4_2/mnm", "share_of_atoms": 0.375, "formation_energy_eV_per_atom": -2.81, "structure_is_from": "OQMD"}, {"formula": "AgTcF6", "space_group": "R-3", "share_of_atoms": 0.333, "formation_energy_eV_per_atom": -2.082, "structure_is_by_analogy": true}, {"formula": "Ag3F4", "space_group": "I-42d", "share_of_atoms": 0.292, "formation_energy_eV_per_atom": -1.259, "structure_is_by_analogy": true}], "energy_above_that_mixture_meV_per_atom": 46}, "structure": {"cell": {"a": 4.662, "b": 6.982, "c": 5.274, "beta": 96.67}, "sites": [["Na", "1a", 0, 0, 0], ["Ag", "2l", 0.5, 0.2476, 0.5], ["Tc", "1b", 0, 0.5, 0], ["F", "2m", 0.3968, 0, 0.2596], ["F", "2n", 0.3657, 0.5, 0.2233], ["F", "4o", 0.1129, 0.2951, 0.7856]], "relaxed_in": "r²SCAN+rVV10", "before_relaxation": {"source": "a calculated one from the Alexandria database", "space_group": "P2/m", "cell": {"a": 4.976, "b": 7.146, "c": 5.477, "beta": 95.1}, "sites": [["Na", "1a", 0, 0, 0], ["Ag", "2l", 0.5, 0.2446, 0.5], ["Tc", "1b", 0, 0.5, 0], ["F", "2m", 0.3012, 0, 0.3116], ["F", "2n", 0.2735, 0.5, 0.2863], ["F", "4o", 0.1906, 0.3002, 0.8463]]}}, "notes_on_the_results": {"notes": ["The crystal's relaxation moved far from the starting structure.", "Through its 6 F, Na shares edges with 2 Tc, and corners with 8 Ag. Through its 6 F, Ag shares edges with 2 Ag, and corners with 4 Na and 4 Tc. Through its 6 F, Tc shares edges with 2 Na, and corners with 8 Ag."]}, "run_times": {"relaxation_and_ground_state": ["The learned potential PET-MAD, first guess at the structure, which DFT may not use (12 atoms): 9 s on 4 vCPUs (AMD EPYC).", "r²SCAN+rVV10 single point, 4 runs (12 atoms): from 12 s (108 k-points, light settings) to 25 s (60 k-points, spin-polarised) on 4 vCPUs (Intel Xeon), summing to 68 s.", "r²SCAN+rVV10 single point, 47 runs (spin-polarised, light settings): from 6 s (12 atoms, 120 k-points) to 29 s (24 atoms, 56 k-points) on 16 vCPUs (Intel Xeon), summing to 9.4 min.", "r²SCAN+rVV10 relaxation, 11 runs (spin-polarised): from 16 s (12 atoms, 224 k-points, 2 steps) to 76 s (24 atoms, 280 k-points, 5 steps) on 16 vCPUs (Intel Xeon), summing to 7.0 min.", "r²SCAN+rVV10 single point with band energies, 2 runs (24 atoms, 280 k-points, spin-polarised): 61 s (bands at 42 k-points) and 92 s (bands at 128 k-points) on 16 vCPUs (Intel Xeon).", "Together these used 5.2 vCPU-hours."]}}